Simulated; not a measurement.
{"formula": "Ca2LaVN4", "space_group": "Pmn2_1", "property": "electric field gradients and quadrupole couplings", "method": {"name": "r²SCAN", "program": "dft", "known_error": "In our tests on 74 crystals, 83 quadrupole couplings of various elements lay typically 10% from the measured ones, and within 25% four times in five, though small ones can be far off."}, "notes": ["The gradients are for atoms at rest. Vzz is the tensor's principal value of largest size. A coupling is the size of eQVzz/h, for the isotope's tabulated quadrupole moment Q (Stone, IAEA, INDC(NDS)-0833, 2021). A site's number counts its element's sites in the structure's order.", "The remaining notes are on the crystal's structure and ground state.", "The gap in r²SCAN is typically 20 to 30% too narrow, by our tests."], "structure": {"cell": {"a": 7.384, "b": 6.689, "c": 5.369}, "sites": [["Ca", "4b", 0.2435, 0.1618, 0], ["La", "2a", 0, 0.3708, 0.498], ["V", "2a", 0, 0.6851, 0.0347], ["N", "2a", 0, 0.4117, 0.979], ["N", "2a", 0, 0.6952, 0.3654], ["N", "4b", 0.2119, 0.8107, 0.9446]], "relaxed_in": "r²SCAN", "starting_structure": "a calculated one from the Alexandria database"}, "values": {"sites": {"Ca": {"Vzz_1e21_V_per_m2": -2.43, "asymmetry": 0.76, "isotope": "43Ca", "quadrupole_coupling_size_MHz": 2.39, "highest_NQR_line_MHz": 0.481}, "La": {"Vzz_1e21_V_per_m2": 2.85, "asymmetry": 0.76, "isotope": "139La", "quadrupole_coupling_size_MHz": 14.2, "highest_NQR_line_MHz": 2.86}, "V": {"Vzz_1e21_V_per_m2": 3.47, "asymmetry": 0.28, "Vzz_axis": "towards a neighbouring N", "isotope": "51V", "quadrupole_coupling_size_MHz": 4.36, "highest_NQR_line_MHz": 0.927}, "N1": {"Vzz_1e21_V_per_m2": -0.76, "asymmetry": 0.58, "isotope": "14N", "quadrupole_coupling_size_MHz": 0.377, "highest_NQR_line_MHz": 0.337}, "N2": {"Vzz_1e21_V_per_m2": -0.83, "asymmetry": 0.54, "isotope": "14N", "quadrupole_coupling_size_MHz": 0.409, "highest_NQR_line_MHz": 0.362}, "N3": {"Vzz_1e21_V_per_m2": 1.09, "asymmetry": 0.24, "isotope": "14N", "quadrupole_coupling_size_MHz": 0.54, "highest_NQR_line_MHz": 0.437}}}, "ground_state": {"method": "r²SCAN", "program": "dft", "energy_above_hull_meV_per_atom": 54, "magnetic_order": "none"}, "notes_on_the_results": {"notes": ["By Löwdin's projections, V's d orbitals hold 3.48 electrons, and dxy + dx²−y² − (dxz + dyz)/2 − dz² is +0.02, with z along the axis of Vzz. These counts move charge from anions to cations, so they compare only between sites with like neighbours, and to about 0.03 electron. A positive imbalance makes Vzz more positive, but uneven p orbitals, which aren't counted, often outweigh it."]}, "run_times": {"this_property": ["r²SCAN single point with electric field gradients (16 atoms, 160 k-points): 42 s on 4 vCPUs (AMD EPYC).", "r²SCAN single point (16 atoms, 160 k-points): 45 s on 4 vCPUs (AMD EPYC).", "Together these used 5.8 vCPU-minutes."]}}